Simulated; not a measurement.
{"step": "HfHCpCl* → HfH(Cp)* + Cl*", "abbreviations": {"Cp": "cyclopentadienyl, C5H5"}, "face": "HfN(100)", "about": "Part of a network of reactions for the thermal atomic layer deposition of HfN on itself. The slab was cut from the crystal at rev-vdW-DF2's lattice (a = 4.529 Å), and is 6.9 Å thick, with its lowest 50% of atoms held and Hf and N outermost. In rev-vdW-DF2 it had the lowest surface energy of 6 endings with the film's own formula, of 6 low-index faces that aren't polar, each in its smallest cell. In rev-vdW-DF2's tests of this slab with Cl, CO and an adatom, a finer k-mesh than the energies' moved an energy of adsorption by up to 0.02 eV (1.1%), a wider cell (where the site was the same) by 0.01 eV (0.6%), and more held layers by 0.07 eV (3.0%), where the percentages are of those energies' mean size. Its low work function can bring the program's warning of density in the vacuum, but 7.5 Å more vacuum moved the energies of NH₃, NH₂ and Br by at most 0.001 eV (0.1% of their binding). Vibrations are taken on a rigid slab, so by the reduced mass the stretch of a bond to one of its N, other than H's, can be a quarter or more too low.", "method": "Plane-wave PAW DFT in our DFT code. rev-vdW-DF2 made the structures and vibrations, from starts that learned potentials proposed, and r²SCAN+rVV10, optB88-vdW and RPBE are single points on those structures. optB88-vdW is close kin to rev-vdW-DF2, so their agreement shows little, and RPBE has no dispersion, so it binds large fragments too weakly. A star marks what is adsorbed. Each fragment is alone in its cell on a clean face, where a film that grows is crowded and rough. Energies are electronic, with no zero-point energy unless they say so. The slab is Hf40N40, with its lowest 40 atoms held, in a cell of 1.03 nm² by 25 Å, with a dipole correction. Its k-mesh is 2×2 shifted for structures and 3×3 for energies, which are extrapolated from a Gaussian smearing of 0.2 eV. Each energy had a search for lower electronic states. rev-vdW-DF2's also tested for a magnet, and the other methods have spin only where it found one. Wavenumbers are with the slab held still, so by the reduced mass the stretch of a bond to one of its atoms is too low, by up to about half where that atom is much the lighter. Reactants and products are each at their lowest found, and apart, from runs that aren't among those timed here. Atoms count as bonded within 1.22 times the sum of their covalent radii plus 0.1 Å, and hollows of different stacking aren't told apart.", "search": "The learned potential PET-MAD began 18 scans and 40 guesses with the bonds half made, and refined the lowest, which it also tried at 24 other places. Another learned potential climbed from 32 copies of the lowest tops. DFT tried 3 of the lowest paths, and a lower one may exist. Moves between sites and conformers are taken to be faster than the step. One calculator jumped between all these structures, which is the likely cause of any warning on its trajectory's energy.", "known_errors": ["Against 15 barriers of small molecules on Ru, Rh, Ir and NiAl, derived from measurements (three are those of functionals that match molecular beams, one of them RPBE), the mean absolute error was 0.41 eV (46% of the mean size) in rev-vdW-DF2, 0.50 (55%) in r²SCAN+rVV10, 0.35 (39%) in optB88-vdW and 0.16 (18%) in RPBE. On average rev-vdW-DF2 put the 7 from the gas 0.56 eV (77%) too low, the 5 splittings on the surface 0.29 eV (31%) too low and the 3 recombinations 0.28 eV (22%) too high. In rev-vdW-DF2, 29 differences between them of over 0.2 eV (0.87 on average) were 58% off, and 86% had the right sign. So rev-vdW-DF2 missed our pass mark (0.2 eV and 25%, with differences under 50% off and 85% right in sign). RPBE met it. Trends between faces are barely tested. No measured case had a halogen, a precursor or a large ligand, or was on Mo or a silicide.", "In all 26 whole reactions that were checked against tabulated enthalpies (of metal halides, carbonyls and RuO₄), all four methods put the way from the gaseous precursor to the film too far uphill, by a mean 1.6 to 1.9 eV a molecule (47% to 57% of the mean size). Their spread doesn't show this error, and how it's shared among the steps is unknown.", "A random 162 steps were searched again on PET-MAD alone, about three times as hard and from another seed. In rev-vdW-DF2 its top was over 0.1 eV lower (about 14% of a typical barrier) in 24, and that much higher in 11. Only 10 of the lower ones were converged saddles that lead to the products, and those were at most 0.5 eV lower.", "As a test of the program alone, VASP made r²SCAN+rVV10 single points on the same structures for 1099 steps of smaller fragments without spin. Its barriers differed from our DFT code's by a mean 0.004 eV (0.6% of their mean size), and by at most 0.03."], "outcome": "The top is a saddle that was converged on DFT's forces, with a negative curvature along its mode. DFT relaxations from its two sides gave the structures before and after it. Those could stop at 0.05 eV/Å, so either may be a shelf and no true minimum.", "top_above_the_reactants_eV": {"rev-vdW-DF2": 0.91, "r²SCAN+rVV10": 0.89, "optB88-vdW": 0.85, "RPBE": 0.89, "range": "0.06 eV, 7% of their mean size (0.06 eV without RPBE)"}, "reaction_energy_eV": {"rev-vdW-DF2": 0.54, "r²SCAN+rVV10": 0.43, "optB88-vdW": 0.47, "RPBE": 0.3, "range": "0.24 eV, 55% of their mean size (0.11 eV without RPBE)", "signs": "agree"}, "rates": {"about": "By transition-state theory, at kT/h over the highest in free energy of the top and the two sides, with no tunnelling, diffusion or count of equivalent paths. Where two fragments meet, a constant is per site, and is to be multiplied by both coverages. The adsorbate's atoms vibrate harmonically on a rigid slab, with imaginary modes and those under 50 cm⁻¹ raised to that, which understates the entropy of what is loosely bound.", "°C": [200, 300, 400], "forward": {"rev-vdW-DF2_zero_point_change_to_the_top_eV": -0.03, "rev-vdW-DF2_prefactor_over_the_top_at_300_°C_per_s": "3.6e+12", "log10_rate_constant_per_s": {"rev-vdW-DF2": [3.1, 4.8, 6.0], "r²SCAN+rVV10": [3.4, 5.0, 6.1], "optB88-vdW": [3.8, 5.3, 6.4], "RPBE": [3.3, 4.9, 6.1], "range": [0.7, 0.5, 0.4], "range_without_RPBE": [0.7, 0.5, 0.4]}}, "backward": {"rev-vdW-DF2_zero_point_change_to_the_top_eV": 0.0, "rev-vdW-DF2_prefactor_over_the_top_at_300_°C_per_s": "1.4e+12", "log10_rate_constant_per_s": {"rev-vdW-DF2": [8.2, 8.9, 9.4], "r²SCAN+rVV10": [7.3, 8.1, 8.7], "optB88-vdW": [8.1, 8.8, 9.3], "RPBE": [5.8, 6.9, 7.7], "range": [2.4, 2.0, 1.7], "range_without_RPBE": [0.9, 0.8, 0.7]}}}, "in_rev-vdW-DF2": {"apart": {"HfHCpCl*": "Hf to 4 Hf and 1 N; C to 1 Hf; Cl to 1 Hf; H to 1 Hf", "HfH(Cp)*": "Hf to 4 Hf and 1 N; C to 1 Hf; H to 1 Hf", "Cl*": "Cl to 1 Hf"}, "along_the_path": {"before": {"eV_against_the_top_on_the_structures_mesh": -0.87, "parting_Hf1–Cl12_Å": 2.49, "bonded": "Hf to 4 Hf and 1 N; C to 1 Hf; Cl to 1 Hf; H to 1 Hf"}, "top": {"eV_against_the_top_on_the_structures_mesh": 0.0, "parting_Hf1–Cl12_Å": 3.37, "bonded": "Hf to 4 Hf and 1 N; C to 1 Hf; Cl to 2 Hf; H to 1 Hf"}, "after": {"eV_against_the_top_on_the_structures_mesh": -0.31, "parting_Hf1–Cl12_Å": 4.91, "bonded": "Hf to 4 Hf and 1 N; C to 1 Hf; Cl to 1 Hf; H to 1 Hf"}}, "at_the_top": {"bonds_to_the_slab_Å": {"Hf1–N(s)": [2.12], "Hf1–Hf(s)": [3.09, 3.1, 3.13, 3.16], "C8–Hf(s)": [2.73], "Cl12–Hf(s)": [2.64, 3.06], "H13–Hf(s)": [2.03]}, "own_bonds_Å": {"Hf1–C2": 2.54, "Hf1–C4": 2.52, "C2–C4": 1.42, "Hf1–C6": 2.45, "C4–C6": 1.42, "Hf1–C8": 2.43, "C6–C8": 1.44, "Hf1–C10": 2.49, "C2–C10": 1.42, "C8–C10": 1.44, "Hf1–H13": 1.99}, "bader_charge_e": -0.73, "bader_charges_e": {"Hf1": 1.35, "C2": -0.14, "C4": -0.14, "C6": -0.16, "C8": -0.31, "C10": -0.15, "Cl12": -0.74}, "work_function_eV": {"clean": 2.87, "with_it": 3.45}, "d_band_centre_of_the_bonded_atoms_when_clean_eV": 1.44, "largest_move_of_a_slab_atom_Å": 0.18, "wavenumbers_cm-1": "73i 49 74 84 89 104 111 142 210 242 257 300 551 584 587 738 751 771 802 821 860 867 961 982 1035 1047 1087 1089 1225 1317 1328 1346 1398 1404 2943 3123 3134 3144 3150", "structure_Å": "Hf1 0.00 0.00 2.07; C2 0.42 -1.11 4.31; H3 -0.42 -1.41 4.94; C4 1.07 0.15 4.34; H5 0.81 0.99 4.99; C6 2.08 0.16 3.35; H7 2.77 0.97 3.14; C8 2.06 -1.12 2.69; H9 2.90 -1.55 2.12; C10 1.02 -1.91 3.31; H11 0.78 -2.94 3.08; Cl12 0.62 3.30 2.36; H13 -1.75 0.93 1.97; Hf(s) -2.05 1.07 -0.04; Hf(s) -1.03 -2.06 -0.02; Hf(s) 2.06 -0.96 -0.03; Hf(s) 1.06 2.16 0.02; N(s) -0.01 0.07 -0.05; Hf(s) 0.03 5.07 -0.07"}}, "run_times": ["a search for a fragment's poses with the learned potential PET-MAD (93 atoms): 684 s on 16 vCPUs (Intel Xeon).", "a search for a step's saddles with the learned potential PET-MAD (93 atoms): 570 s on 16 vCPUs (AMD EPYC).", "rev-vdW-DF2 search for a saddle and its ends in our DFT code, with the learned potential PET-MAD choosing the steps (93 atoms): 4,035 s on 16 vCPUs (Intel Xeon).", "rev-vdW-DF2 relaxation of a slab in our DFT code (80 atoms): 41 s on 16 vCPUs (AMD EPYC).", "rev-vdW-DF2 single point on a slab in our DFT code, with a search for lower electronic states, 3 runs (80 to 93 atoms): 50 to 641 s each on 16 vCPUs (AMD EPYC, Intel Xeon).", "r²SCAN+rVV10 single point on a slab in our DFT code, with a search for lower electronic states, 2 runs (80 to 93 atoms): 185 to 236 s each on 16 vCPUs (AMD EPYC).", "optB88-vdW single point on a slab in our DFT code, with a search for lower electronic states, 2 runs (80 to 93 atoms): 68 to 172 s each on 16 vCPUs (AMD EPYC, Intel Xeon).", "RPBE single point on a slab in our DFT code, with a search for lower electronic states, 2 runs (80 to 93 atoms): 60 to 163 s each on 16 vCPUs (AMD EPYC, Intel Xeon).", "searches for saddles and their ends with a learned potential, and not DFT (93 atoms): 18 s on one shared H100.", "rev-vdW-DF2 force constants of an adsorbate by finite differences in our DFT code, 3 runs (93 atoms): 391 to 686 s each on 16 vCPUs (AMD EPYC)."]}